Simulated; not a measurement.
{"formula": "SrPt3In2", "space_group": "P6/mmm", "property": "relaxed structure and formation energy", "method": {"name": "r²SCAN", "program": "our DFT code", "known_error": "On alloys and other crystals with few anions or none in our tests, it missed measured formation enthalpies by 0.05 eV per atom and volumes by 1.5% on average. Its competing phases and elements may have used any of our builds. Put on one zero, their energies agreed within 0.13 meV per atom in nine of ten, but about one magnetic run in fifty ended in another state."}, "notes": ["A learned potential took the relaxation's first steps, and DFT finished it. No distortion of lower symmetry was looked for, except any that an order of spins or orbitals brings, so the crystal may be unstable against one.", "The values with spin–orbit coupling rest on a further run, with no atom moved. All the others leave it out. In our tests on six compounds, our DFT code and VASP differed by 0.01 eV per atom on average in the coupling's effect on the formation energy.", "The hull is built from a list of measured and predicted phases of these elements, in the same method. Most of those were relaxed by a learned potential and then loosely by DFT, which in a few left the potential's cell as it was.", "In our tests the cohesive energies of 22 transition metals missed by 0.4 eV per atom on average, and a compound carries its elements' errors in proportion.", "The states at the Fermi level are averaged over about 0.1 eV.", "The formation energy is relative to fcc Sr (ferromagnetic in r²SCAN, unlike the real metal; the moments lower that metal by about 8 meV per Sr atom), fcc Pt and tetragonal In.", "Our list of phases has no other structure of this formula, so none was compared."], "values": {"formation_energy_eV_per_atom": -0.759, "energy_above_hull_meV_per_atom": 24, "cohesive_energy_eV_per_atom": 4.7, "band_gap_eV": 0.0, "states_at_fermi_level_per_eV_per_atom": 0.27, "unenhanced_sommerfeld_coefficient_mJ_per_K2_per_mol_of_atoms": 0.64, "density_g_per_cm3": 11.93, "volume_Å3_per_atom": 20.93, "magnetic_order": "none", "formation_energy_with_spin_orbit_eV_per_atom": -0.727, "band_gap_with_spin_orbit_eV": 0.0, "states_at_fermi_level_with_spin_orbit_per_eV_per_atom": 0.3, "dimensions_of_bonding": 3, "is_polar": false, "nearest_neighbours_Å": {"Pt–In": 2.72, "Sr–In": 3.36}, "neighbours": {"Sr": "6 In at 3.36 Å, 12 Pt at 3.61 Å and 2 Sr at 4.28 Å", "Pt": "4 In at 2.72 Å, 4 Pt at 2.91 Å and 4 Sr at 3.61 Å [icosahedron]", "In": "6 Pt at 2.72 Å, 3 Sr at 3.36 Å and 3 In at 3.36 Å"}, "lowest_mixture_of_other_formulas": [{"formula": "SrPt2In2", "space_group": "P2_1/m", "share_of_atoms": 0.417, "formation_energy_eV_per_atom": -0.813, "structure_is_from": "Alexandria"}, {"formula": "PtIn", "space_group": "P6_3/mmc", "share_of_atoms": 0.333, "formation_energy_eV_per_atom": -0.626, "structure_is_from": "OQMD"}, {"formula": "SrPt2", "space_group": "Fd-3m", "share_of_atoms": 0.25, "formation_energy_eV_per_atom": -0.946, "structure_is_from": "the Materials Project"}], "energy_above_that_mixture_meV_per_atom": 24}, "structure": {"cell": {"a": 5.823, "c": 4.278}, "sites": [["Sr", "1a", 0, 0, 0], ["Pt", "3g", 0.5, 0, 0.5], ["In", "2c", "1/3", "2/3", 0]], "relaxed_in": "r²SCAN", "before_relaxation": {"source": "a calculated one from the Alexandria database", "space_group": "P6/mmm", "cell": {"a": 5.839, "c": 4.353}, "sites": [["Sr", "1a", 0, 0, 0], ["Pt", "3g", 0.5, 0, 0.5], ["In", "2c", "1/3", "2/3", 0]]}}, "notes_on_the_results": {"notes": ["The relaxed crystal is itself among the listed phases, one built by analogy with a form of SrPt₃Al₂.", "No lower state came from starting with parallel spins."]}, "run_times": {"relaxation_and_ground_state": ["The learned potential PET-MAD, first guess at the structure, which DFT may not use (6 atoms): 12 s on 4 vCPUs (Intel Xeon).", "Our DFT code, r²SCAN single point, 5 runs (6 atoms): from 6 s (288 k-points, light settings) to 12 s (972 k-points) on 4 vCPUs (AMD EPYC), summing to 48 s.", "Our DFT code, r²SCAN relaxation (6 atoms, 441 k-points, 5 steps): 14 s on 4 vCPUs (AMD EPYC).", "Our DFT code, r²SCAN relaxation (6 atoms, 972 k-points, 4 steps): 10 s on 16 vCPUs (AMD EPYC).", "Our DFT code, r²SCAN single point with band energies (6 atoms, 441 k-points, bands at 152 k-points): 12 s on 4 vCPUs (AMD EPYC).", "Our DFT code, r²SCAN single point with density of states (6 atoms, 175 k-points, 1,400-point k-mesh for the density of states): 9 s on 4 vCPUs (AMD EPYC).", "Our DFT code, r²SCAN+SOC single point with density of states (6 atoms, 175 k-points, 1,400-point k-mesh for the density of states): 13 s on 16 vCPUs (AMD EPYC).", "Together these used 12 vCPU-minutes."]}}